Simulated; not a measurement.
{"film": "amorphous InGaZnO₄", "defect": "an oxygen vacancy", "method": "Plane-wave PAW DFT in VASP 6.6.1, with the potentials In_d, Ga_d_GW, Zn, O and H, at 450 eV, in a periodic amorphous cell of about 72 metal atoms, made self-consistent at the one k-point (¼, ¼, ¼). Each run begins with a rough one in PBEsol, which in a charged cell gives a BRMIX warning, as it starts from neutral atoms. Every run is a single point at a structure that r²SCAN relaxed in our DFT code, in a cell that a learned potential had quenched. A defect's structure is a minimum from a search about one site. It needn't be the lowest there, nor its charge the stable one. The cell has one defect for about 100 O, and a uniform background cancels any charge. Its O are matched to the perfect film's by the least movement, which also names any vacant site, and a distance from the defect is from the nearest of that site and its H. The O K edge is the absorption of X-rays by one O's 1s electron, in the dipole approximation, as the mean of three polarisations. The cell is made self-consistent, without spin, with a whole 1s electron or half of one taken from that O and from the cell, in the meta-GGA r²SCAN or LAK. With that density held, the empty levels are found at four special k-points. A line's energy is its level, plus the cost in total energy of the whole hole in the same functional, plus one constant for each method, which puts crystalline ZnO's highest peak at 537.6 eV, the median of seven published spectra, which span 1.1 eV. Lines are Gaussians, 1 eV wide at half height, and there are no vibrations or excitations of a second electron. Everything is for 528 to 548 eV. The edge is where the cross-section first reaches 0.25 Mb, the mean energy is weighted by it, and a peak is a maximum that stands out by 3% of the highest. An initial-state shift is the depth of r²SCAN's 1s level with no hole, less the mean in the perfect cell. For that, the levels of the half of the atoms that lie furthest from the defect are aligned with the perfect cell's. The O is the hydroxyl's, or at a vacancy the one within 4 Å whose level the vacancy changes most, up or down. It's compared with the O at the same site of the perfect film. A film's spectrum would be the mean over all its O. The initial-state shifts aren't corrected for the charged defect's periodic images or background. In, Ga and Zn count as bonded to O within 2.65, 2.35 and 2.5 Å, and to H within 2.45, 2.2 and 2.25, and H to O within 1.3.", "film's_making": "The film is modelled by 8 cubic, periodic and stoichiometric cells of 168 atoms, with no surface and no hydrogen of their own. A learned potential cooled each from a melt, at 10 K/ps from 1,900 to 700 K, at no pressure. r²SCAN relaxed the cells to zero pressure, though a cube keeps a shear stress of about 1 GPa, and aged them: it put a vacancy (neutral, and +2) or a proton at each O, or a hydride beside each metal atom, relaxed, undid that and relaxed again, and kept any form that was over 0.04 eV lower with no O–O or metal–metal bond. A wider search can still find lower ones. A sputtered or ALD film isn't made so, and its structure may differ.", "known_errors": "At three sites in r²SCAN with a whole hole, a 3×3×3 mesh in place of the four k-points changed the cross-section by 1% on average, and moved the edge and peaks by at most 0.1 eV, though a faint peak can come or go. No larger cell was tried, and no second code has repeated a spectrum.", "lab_check": "Six measured peaks of crystalline β-Ga₂O₃, In₂O₃ and Mg(OH)₂ were compared with our nearest ones. On the scale that we had fixed beforehand, from the highest peaks of ZnO and MgO, r²SCAN's with a whole hole were 1.0 eV off on average, or 30% of the peaks' spacing, which misses our bar of 15%. That matched different peaks of MgO, so after seeing the spectra we set the scale here on ZnO alone. On it the miss is 0.5 eV (15%) with a whole hole in either functional, which is no fresh test. Half a hole does as well on the oxides, but gives no separate first peak in the hydroxide. The heights weren't checked, and we found no measured spectrum of a film like these or of a defect.", "series": "O K edges: oxygen vacancies in amorphous InGaZnO₄", "cell": {"name": "cell 2, site 100", "atoms_with_no_defect": "In24 Ga24 Zn24 O96", "side_Å": 12.93, "film's_density_g/cm³": 5.84}, "charge": "+2", "metals_about_the_vacant_site_in_the_perfect_film": "InGaZn", "atoms_within_4_Å_of_the_defect_or_described_below,_by_their_numbers_in_this_cell,_xyz_in_Å": "the vacant site: 0.00 0.00 0.00; O 139: -0.62 -1.42 0.90; O 91: 0.63 1.59 0.92; In 7: -1.05 0.53 1.69; Ga 36: 1.74 1.40 -0.51; Zn 69: 1.26 -1.75 1.04; O 143: 2.11 0.04 -1.76; In 1: -2.55 0.78 -1.32; O 166: -0.51 -2.10 -2.09; O 136: -2.86 1.15 0.81; O 123: 1.15 2.57 -1.83; In 3: -1.80 -2.78 -0.61; O 116: -3.20 -1.16 -0.66; O 118: 2.68 -1.20 2.10; O 164: -1.82 2.95 -1.11; O 81: 3.48 1.33 0.23; O 153: 2.05 -3.13 -0.11; Zn 68: -0.86 -2.66 2.53; O 120: -1.56 -0.55 3.41; Ga 46: 1.19 2.65 2.50; O 159: -0.56 1.97 3.25; O 155: -2.07 0.30 -3.27", "O": "atom 139", "is": "the most changed O within 4 Å", "neighbours_(and_how_many_O_each_metal_has)": "Zn at 1.91 Å (4 O), Zn at 2.06 Å (5 O), In at 2.15 Å (5 O), In at 2.35 Å (6 O)", "from_the_defect_Å": 1.79, "in_the_perfect_film": "Zn at 1.95 Å (4 O), Zn at 1.97 Å (4 O), In at 2.14 Å (6 O), In at 2.28 Å (6 O)", "moved_from_there_Å": 1.41, "initial-state_shift_in_r²SCAN_eV": 0.47, "of_which_the_change_from_the_perfect_film_eV": 0.94, "absorption_in_the_perfect_film": {"cross-section_in_Mb_at_every_0.5_eV_from_528_eV": {"r²SCAN, whole hole": "0.00 0.00 0.00 0.00 0.00 0.01 0.06 0.17 0.34 0.51 0.67 0.75 0.72 0.67 0.65 0.65 0.67 0.85 1.07 1.11 1.02 0.93 0.87 0.77 0.63 0.54 0.51 0.47 0.39 0.36 0.35 0.30 0.29 0.31 0.31 0.29 0.26 0.23 0.23 0.24 0.23", "r²SCAN, half a hole": "0.00 0.00 0.00 0.00 0.02 0.05 0.12 0.23 0.35 0.50 0.65 0.72 0.71 0.67 0.64 0.59 0.65 0.87 1.09 1.16 1.20 1.26 1.19 1.01 0.87 0.79 0.75 0.63 0.53 0.49 0.43 0.39 0.40 0.40 0.39 0.35 0.30 0.28 0.28 0.26 0.25", "LAK, whole hole": "0.00 0.00 0.00 0.00 0.00 0.02 0.07 0.19 0.35 0.51 0.66 0.72 0.70 0.67 0.65 0.65 0.66 0.84 1.05 1.08 0.96 0.86 0.82 0.74 0.62 0.52 0.48 0.45 0.38 0.35 0.34 0.30 0.29 0.31 0.31 0.27 0.24 0.23 0.23 0.23 0.23"}, "peaks_in_eV_(and_Mb)": {"r²SCAN, whole hole": "533.5 (0.75), 537.3 (1.12)", "r²SCAN, half a hole": "533.6 (0.73), 538.5 (1.26)", "LAK, whole hole": "533.5 (0.72), 537.3 (1.09)"}, "edge_eV": {"r²SCAN, whole hole": 531.75, "r²SCAN, half a hole": 531.58, "LAK, whole hole": 531.69}, "mean_energy_eV": {"r²SCAN, whole hole": 538.35, "r²SCAN, half a hole": 538.67, "LAK, whole hole": 538.31}}, "absorption_with_the_defect": {"cross-section_in_Mb_at_every_0.5_eV_from_528_eV": {"r²SCAN, whole hole": "0.00 0.00 0.00 0.00 0.00 0.03 0.10 0.23 0.48 0.73 0.84 0.96 0.98 0.90 0.81 0.68 0.64 0.68 0.76 0.79 0.73 0.64 0.60 0.56 0.48 0.39 0.38 0.44 0.48 0.44 0.41 0.40 0.36 0.33 0.32 0.30 0.29 0.29 0.31 0.30 0.30", "r²SCAN, half a hole": "0.00 0.00 0.00 0.00 0.01 0.06 0.15 0.31 0.52 0.68 0.81 0.94 1.00 1.00 0.93 0.79 0.76 0.87 0.98 0.97 0.86 0.82 0.83 0.73 0.57 0.49 0.53 0.58 0.56 0.52 0.52 0.49 0.44 0.41 0.37 0.34 0.33 0.34 0.33 0.32 0.35", "LAK, whole hole": "0.00 0.00 0.00 0.00 0.01 0.05 0.13 0.26 0.52 0.74 0.84 0.94 0.92 0.85 0.77 0.65 0.62 0.66 0.74 0.77 0.73 0.65 0.59 0.53 0.43 0.36 0.36 0.43 0.47 0.44 0.41 0.39 0.35 0.33 0.32 0.30 0.29 0.29 0.31 0.30 0.30"}, "peaks_in_eV_(and_Mb)": {"r²SCAN, whole hole": "533.8 (0.99), 537.4 (0.79), 541.9 (0.48)", "r²SCAN, half a hole": "534.2 (1.00), 537.2 (0.99), 541.6 (0.58)", "LAK, whole hole": "533.7 (0.95), 537.4 (0.78), 542.0 (0.47)"}, "edge_eV": {"r²SCAN, whole hole": 531.54, "r²SCAN, half a hole": 531.33, "LAK, whole hole": 531.47}, "mean_energy_eV": {"r²SCAN, whole hole": 538.15, "r²SCAN, half a hole": 538.31, "LAK, whole hole": 538.12}}, "change_from_the_perfect_film_eV": {"edge": {"r²SCAN, whole hole": -0.21, "r²SCAN, half a hole": -0.25, "LAK, whole hole": -0.22}, "mean energy": {"r²SCAN, whole hole": -0.2, "r²SCAN, half a hole": -0.36, "LAK, whole hole": -0.19}}, "run_times": ["r²SCAN ground state, with core levels and field gradients, in VASP, 2 runs (167 to 168 atoms): 600 to 1,333 s each on 16 vCPUs (AMD EPYC, Intel Xeon).", "r²SCAN single point with a core hole, and its absorption at that density, in VASP, 2 runs (167 to 168 atoms): 1,962 to 2,498 s each on 16 vCPUs (AMD EPYC, Intel Xeon).", "r²SCAN single point with half a core hole, and its absorption at that density, in VASP, 2 runs (167 to 168 atoms): 2,103 to 2,109 s each on 16 vCPUs (AMD EPYC).", "LAK single point with a core hole, and its absorption at that density, in VASP, 2 runs (167 to 168 atoms): 2,273 to 3,006 s each on 16 vCPUs (AMD EPYC).", "LAK ground state, with core levels and field gradients, in VASP, 2 runs (167 to 168 atoms): 508 to 904 s each on 16 vCPUs (AMD EPYC, Intel Xeon)."]}